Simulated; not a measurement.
{"formula": "MnV2O4", "space_group": "I4_1/a", "property": "surface energy and band edges", "of": {"face": "(1 1 0)", "terminations": ["2 O, with 2 V at 0.12 Å beneath it as cut", "Mn, with 2 O at 0.96 Å beneath it as cut"]}, "method": {"name": "r²SCAN+U (U = 1.7 eV on Mn and 1 eV on V) on a slab", "program": "dft"}, "notes": ["Those differ slightly, which adds to the error of any difference between the runs, and can by itself fail a check.", "The cut breaks 11.1 V–O (2.00 to 2.08 Å) and 5.6 Mn–O (2.04 Å) bonds per nm², for the two new faces together.", "The slab's two sides differ, so its energy and stress are their means, and any pair of numbers is in the order of the terminations.", "With a U, the d or f electrons at a face may have several states, and no other was sought.", "The slab is bare and stoichiometric. A learned potential (PET-OMat) chose its cut.", "The remaining notes are on the crystal's structure and ground state.", "In our tests on oxides, the gap in r²SCAN with a U missed measured ones by 0.5 eV on average, and was about as often too wide as too narrow.", "r²SCAN+U can choose the wrong magnetic order, or give one to a crystal that really has none.", "With a U, an order of the d orbitals can distort a crystal far more than it really does."], "caution": "Some of these results are doubtful; see the notes after them.", "structure": {"origin_choice": 2, "cell": {"a": 6.107, "c": 8.327}, "sites": [["Mn", "4a", 0, 0.25, 0.125], ["V", "8d", 0, 0, 0.5], ["O", "16f", 0.0083, 0.0287, 0.7401]], "relaxed_in": "r²SCAN+U (U = 1.7 eV on Mn and 1 eV on V)", "starting_structure": "a measured one from the Crystallography Open Database", "slab": {"atoms": 70, "thickness_A": 21.6, "surface_cell": {"a": 6.0, "b": 6.0, "gamma": 92.1}}}, "values": {"mean_surface_energy_J_per_m2": null, "ionisation_energy_eV": null, "electron_affinity_eV": null}, "ground_state": {"method": "r²SCAN+U", "program": "dft", "energy_above_hull_meV_per_atom": 0, "magnetic_order": "ferrimagnetic"}, "notes_on_the_results": {"notes": ["As cut, the slab has an electric field inside, from a polar cut or from charge that passes between its sides, and it wasn't relaxed. Another termination of this face needn't have one. Such a field tilts a slab's levels, and makes its energy depend on its thickness. So its figures are unreliable, and none is given as a value.", "The remaining notes are on the crystal's structure and ground state.", "The crystal's relaxation began in space group Fd-3m with 14 atoms in the primitive cell, and didn't keep that symmetry."], "on_the_method": {"known_error": "None applies, since it gives no value."}}, "run_times": {"this_property": ["The learned potential PET-OMat, first guess at the structure, which DFT may not use (14 atoms): 8 s on 4 vCPUs (AMD EPYC).", "The learned potential PET-OMat, screening and relaxations of candidate slabs, 3 runs (at most 96 atoms): from 2.5 min (1 face) to 4.7 min (13 faces) on 16 vCPUs (AMD EPYC), summing to 10 min.", "r²SCAN+U single point, 27 runs (spin-polarised): from 16 s (28 atoms, 54 k-points) to 32 min (140 atoms, 9 k-points, cell with vacuum) on 16 vCPUs, summing to 2.0 h.", "r²SCAN+U single point, 4 runs (spin-polarised): from 21 s (14 atoms, 80 k-points) to 62 s (28 atoms, 40 k-points) on 4 vCPUs (AMD EPYC), summing to 2.4 min.", "r²SCAN+U single point, 7 runs (spin-polarised, cell with vacuum): from 6.2 min (70 atoms, 100 k-points) to 2.1 h (140 atoms, 49 k-points) on 32 vCPUs, summing to 4.2 h.", "r²SCAN+U relaxation in a fixed cell, 15 runs (spin-polarised): from 27 s (14 atoms, 80 k-points, 6 steps) to 20 min (84 atoms, 4 k-points, cell with vacuum, 26 steps) on 16 vCPUs (AMD EPYC), summing to 99 min.", "r²SCAN+U relaxation in a fixed cell, 2 runs (spin-polarised, cell with vacuum): 14 min (140 atoms, 12 k-points, 8 steps) and 17 min (70 atoms, 49 k-points, 14 steps) on 32 vCPUs (AMD EPYC).", "r²SCAN+U single point with band energies, 3 runs (140 atoms, spin-polarised, cell with vacuum): from 11 min (9 k-points, bands at 20 k-points) to 12 min (8 k-points, bands at 22 k-points) on 16 vCPUs (AMD EPYC), summing to 35 min.", "r²SCAN+U single point with band energies (14 atoms, 4×4×4 k-mesh, bands at 1 k-point, spin-polarised): 11 s on 4 vCPUs (AMD EPYC).", "r²SCAN+U single point with band energies (140 atoms, 15 k-points, bands at 17 k-points, spin-polarised, cell with vacuum): 8.6 min on 32 vCPUs (AMD EPYC).", "HSE06 single point with band energies (14 atoms, 4×4×4 k-mesh, bands at 2 k-points, spin-polarised): 50 s on 16 vCPUs (Intel Xeon).", "HSE06 single point, with its SCF unconverged, 4 runs (84 atoms, spin-polarised, cell with vacuum): from 14 min to 27 min (both of those: 6 k-points) on 32 vCPUs (AMD EPYC), summing to 72 min.", "HSE06 single point, with its SCF unconverged (42 atoms, 16 k-points, spin-polarised, cell with vacuum): 9.6 min on 16 vCPUs (AMD EPYC).", "HSE06 single point, unfinished, 3 runs (84 atoms, spin-polarised, cell with vacuum): from 5.0 h (4 k-points) to 5.0 h (6 k-points) on 32 vCPUs, summing to 15 h.", "r²SCAN+U relaxation in a fixed cell (14 atoms, 1,400 k-points, spin-polarised, 7 steps): 48 min on 16 vCPUs (AMD EPYC).", "HSE06 single point (42 atoms, 16 k-points, spin-polarised, cell with vacuum): 4.6 h on 16 vCPUs (AMD EPYC).", "HSE06 single point (84 atoms, 4 k-points, spin-polarised, cell with vacuum): 4.3 h on 32 vCPUs (AMD EPYC).", "Together these used 973 vCPU-hours.", "These runs were for 7 cuts of its faces together."]}}